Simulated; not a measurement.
{"formula": "Ba2ZnN2", "space_group": "I4/mmm", "property": "point defect", "of": {"defect": "La on Ba's site"}, "method": {"name": "r²SCAN supercell at one k-point, searched from several starting structures in PBEsol, relaxed in VASP, given its energies by single points in our DFT code, corrected for its size, and set against HSE06's band edges", "program": "VASP 6.6.1 for the supercells' structures, with our DFT code for their energies, our DFT code for the band edges and the permittivity, and pydefect 0.10.1 for the correction", "known_error": "Twenty donors' levels were 0.15 eV from measured ones on average, but the seven deeper than 0.1 eV were 0.4 off and the worst 1.4; formation energies were 0.5 eV off for Schottky and Frenkel pairs, nearly all in halides, and a like calculation of neutral oxygen vacancies was 0.8 eV off. All those tests but the oxygen vacancies' had VASP's energies for the supercells, and not our DFT code's. The cells weren't relaxed again in our DFT code, which would usually change the energies only slightly."}, "notes": ["Charges from +1 to −1 were calculated, in a supercell of 60 atoms whose images lie 11.8 Å apart. There, at one mean-value k-point, away from Γ, VASP relaxed ten defect structures with PBEsol, and then, with r²SCAN, the best at each charge that the defect held. A relaxation stops, often at its first step in the second functional, once it is predicted to gain under 4 meV more in the first or 8 meV in the second, and that gain is counted. One that runs out of steps may have up to 50 meV left. The size correction (after Kumagai and Oba) uses a static permittivity of 23 to 32 by axis.", "Only the nearest neighbours are listed, so longer bonds may be left out."], "caution": "Some of these results are doubtful; see the notes after them.", "structure": {"cell": {"a": 4.175, "c": 12.904}, "sites": [["Ba", "4e", 0, 0, 0.3444], ["Zn", "2a", 0, 0, 0], ["N", "4e", 0, 0, 0.1409]], "relaxed_in": "r²SCAN", "starting_structure": "a measured one from the Crystallography Open Database"}, "values": {"host_band_gap_eV": 1.28, "stable_charges": [1, 0], "further_charges_may_be_stable": true, "transition_levels": [{"charges": "+1/0", "above_valence_band_eV": 1.26, "below_conduction_band_eV": 0.01, "kind": "shallow donor"}], "formation_energy_with_fermi_level_at_valence_band_top_eV": {"+1": -0.84, "0": 0.42}, "formation_energy_with_fermi_level_in_mid_gap_eV": -0.2, "growth_for_these_energies": {"favours_the_defect": "most", "chemical_potentials_from_elements_at_0_K_eV": {"La": -2.03, "Ba": -0.39}, "in_equilibrium_with": ["N₂ gas at 1000 K and 1 bar", "solid BaZn₅ from the Materials Project", "solid LaN from our own calculations"]}}, "ground_state": {"method": "r²SCAN", "program": "our DFT code", "energy_above_hull_meV_per_atom": 0, "magnetic_order": "none"}, "notes_on_the_results": {"notes": ["Aligned by the mean electrostatic potential, HSE06's valence-band top lies 0.47 eV below r²SCAN's, and its conduction-band bottom 0.14 eV above r²SCAN's, whose gap is 0.66 eV with the supercell's settings. Unless it is said below, a deep level stays put while those edges move, so its depth changes by that edge's shift.", "The formation energies and levels are from single points in our DFT code with r²SCAN, at the same k-point, on the structures that VASP relaxed: the perfect cell's and the defect's at a charge of +1. The elements' energies are our DFT code's too, as the chemical potentials are. The structures, the spins, the orbitals that decide which states count and the band masses are VASP's. So are r²SCAN's own gap and band edges above.", "The level (+1/0) is shallow: no deeper state of its electron was found by a search that began in PBEsol, and a hydrogen-like model with a calculated band mass of 0.68 free-electron masses binds it by roughly 0.012 eV.", "At a charge of +1, it has 5 N at 2.32 to 2.73 Å, where Ba had 5 N at 2.63 to 2.96 Å.", "Where La has a partly filled d or f shell, its levels are less sure, since r²SCAN misplaces such a shell. At a charge of −1 the extra electrons spread widely from each of the search's usual starting structures that settled in PBEsol, whose conduction band lies too low. So four distorted starting structures were relaxed again at a k-point where that band lies 0.45 eV higher. None gave a settled structure with those electrons localised in the gap. A DX centre isn't ruled out.", "N₂ is taken as no richer than at 1000 K and 1 bar, and all else is at 0 K. With the Fermi level less than 0.84 eV above the valence-band top its energy is below zero, so it would form until it had pushed the Fermi level back.", "The remaining notes are on the crystal's structure and ground state.", "At its size, the gap in r²SCAN is typically 20 to 40% too narrow, by our tests, and can be under half the real one."]}, "run_times": {"this_property": ["Our DFT code, r²SCAN single point (5 atoms, 100 k-points): 3 s on 4 vCPUs (Intel Xeon 6975P-C).", "Our DFT code, HSE06 single point with band energies (5 atoms, 147 k-points, bands at 1 k-point): 31 s on 16 vCPUs (AMD EPYC).", "Our DFT code, r²SCAN single point with band energies (5 atoms, 147 k-points, bands at 4 k-points): 6 s on 4 vCPUs (AMD EPYC).", "Our DFT code, r²SCAN DFPT Γ-point phonons, permittivity and Born charges with their ground state (5 atoms, 400 k-points, further k-points of its own for the field's response): 21 s on 16 vCPUs (AMD EPYC).", "pydefect, finite-size charge corrections, 9 runs: 2 to 4 s each on 4 vCPUs (AMD EPYC), summing to 26 s.", "Our DFT code, r²SCAN single point, 2 runs (60 atoms, 1 k-point): 28 s (charged cell) and 61 s on 4 vCPUs (Intel Xeon).", "Its runs, timed or not, include those on the perfect crystal, and any on an element, but not those behind its hull of competing phases."]}}